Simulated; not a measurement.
{"formula": "BiFeO3", "space_group": "R3c", "property": "quasiparticle band gap", "method": {"name": "G₀W₀ from r²SCAN, without phonons or spin–orbit coupling", "program": "VASP 6.6.1", "known_error": "In our tests on 16 magnetic insulators of 3d metals, G₀W₀ from r²SCAN missed the measured gap, mostly an optical one, by 0.35 eV on average and by 1.1 at worst, and was usually too narrow."}, "notes": ["The d orbitals of Fe are filled as in the ground state, but neither r²SCAN nor G₀W₀ has a U.", "Spin–orbit coupling on Bi can narrow the gap by tenths of an eV or more where its p or d states form a band edge, above all a degenerate one.", "Excitations within a partly filled d shell can absorb light far below this gap.", "VASP gives the quasiparticle levels, in the ground state's magnetic order, and our own scripts extrapolate them in k-points and basis and interpolate them between k-points.", "Coordinates of k are in the reciprocal axes of the conventional cell.", "The remaining notes are on the crystal's structure and ground state.", "r²SCAN+U can choose the wrong magnetic order, or give one to a crystal that really has none."], "values": {"band_gap_eV": 2.86, "gap_type": "indirect, but nearly direct", "valence_top_at": "near k = (0.17, 0.14, 0.69)", "conduction_bottom_at": "zone-boundary point k = (0, 0, 1.5)", "least_direct_gap_eV": 2.92, "least_direct_gap_at": "zone-boundary point k = (0, 0, 1.5)", "numerical_error_eV": 0.07, "band_gap_with_spin_orbit_eV": null, "band_gap_in_r²SCAN_eV": 1.92, "quasiparticle_weight_at_valence_top": 0.72, "quasiparticle_weight_at_conduction_bottom": 0.64}, "structure": {"cell": {"a": 5.586, "c": 13.906}, "sites": [["Bi", "6a", 0, 0, 0], ["Fe", "6a", 0, 0, 0.2207], ["O", "18b", 0.1094, 0.352, 0.2854]], "relaxed_in": "r²SCAN+U (U = 2.5 eV on Fe)", "starting_structure": "a measured one from the Crystallography Open Database"}, "ground_state": {"method": "r²SCAN+U", "program": "our DFT code", "energy_above_hull_meV_per_atom": 4, "band_gap_eV": 2.58, "band_gap_with_spin_orbit_eV": 2.5, "magnetic_order": "antiferromagnetic"}, "notes_on_the_results": {"notes": ["By their charge within the atoms' spheres, at the nearest k-points that were calculated, the states at the top are 51% O p and 32% Fe d, and those at the bottom 70% Fe d. In these runs r²SCAN's own gap is 1.92 eV. The electrons' permittivity ε∞, in the RPA on r²SCAN's orbitals, is 7.2 on the finest mesh, and 7.7 on the one before. The quasiparticles' weights Z are 0.72 at the top and 0.64 at the bottom.", "Convergence: meshes of 4, 8 and 16 k-points, with the screening and the empty bands cut off at 100 eV, put the two edge states 3.07 eV apart. Extrapolating the mesh changes that by +0.01 eV, and extrapolating the basis by −0.23 eV. These steps are numerical, and only their sum is G₀W₀'s gap. The basis's effect was found on a coarse mesh, with cutoffs of up to 400 eV, and carried to these states by a fit on their orbitals. The gap's numerical error is about ±0.07 eV, mostly from the k-mesh.", "With spin–orbit coupling and the spins along c, the gap is 2.79 eV. The shifts are those of like states in PBEsol+U, at the edges' k-points and others near them in energy. They are found in a fixed potential, so any reordering of the d orbitals is left out. These values with the coupling are unsure, since on Bi the coupling may be strong enough to reorder a shell or to bring another level to the gap, which such shifts would miss."]}, "run_times": {"this_property": ["VASP, G₀W₀@r²SCAN quasiparticle energies with ground states in r²SCAN+U and r²SCAN, 4 runs (10 atoms, spin-polarised): from 2.5 min (4 k-points, 336 bands, 100 eV screening cutoff) to 9.4 min (4 k-points, 1,248 bands, 260 eV screening cutoff) on 16 vCPUs, summing to 22 min.", "VASP, G₀W₀@r²SCAN quasiparticle energies with ground states in r²SCAN+U and r²SCAN (10 atoms, 4 k-points, 2,336 bands, 400 eV screening cutoff, spin-polarised): 30 min on 32 vCPUs (Intel Xeon).", "VASP, PBEsol+U band energies with and without spin–orbit coupling, including ground states in r²SCAN+U, r²SCAN and PBEsol+U (10 atoms, 4 k-points, spin-polarised): 3.9 min on 16 vCPUs (AMD EPYC).", "Together these used 23 vCPU-hours."]}}